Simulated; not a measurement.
{"formula": "Eu5O4(SeO3)2Br3", "space_group": "C2/m", "property": "relaxed structure and formation energy", "method": {"name": "r²SCAN", "program": "dft", "known_error": "On oxides and halides in our tests, it missed measured formation enthalpies by 0.07 eV per atom and volumes by 1% on average. Its competing phases and elements may have used any of our builds. Put on one zero, their energies agreed within 0.13 meV per atom in nine of ten, but about one magnetic run in fifty ended in another state."}, "notes": ["A learned potential took the relaxation's first steps, and DFT finished it. No distortion of lower symmetry was looked for, except any that an order of spins or orbitals brings, so the crystal may be unstable against one.", "The hull is built from a list of measured and predicted phases of these elements, in the same method. Most of those were relaxed by a learned potential and then loosely by DFT, which in a few left the potential's cell as it was.", "A label such as Eu1 counts that element's sites, in the structure's order.", "Our list of phases has no other structure of this formula, so none was compared.", "r²SCAN puts Eu's filled 4f levels too high, which narrows the gap of a compound of divalent Eu or closes it, and its volume can be 5% too small. It also binds trivalent Eu too weakly, by about 0.6 eV for each Eu atom beyond its usual error, in our test against measurement.", "Beside the open 4f shell of trivalent Ce, Eu or Yb, the gap in r²SCAN usually opens at the 4f levels, and was 4 to 8 times too narrow in our tests on five oxides.", "r²SCAN can choose the wrong magnetic order, or give one to a crystal that really has none."], "caution": "Some of these results are doubtful; see the notes after them.", "structure": {"cell": {"a": 12.617, "b": 5.471, "c": 10.183, "beta": 87.46}, "sites": [["Eu", "2a", 0, 0, 0], ["Eu", "4i", 0.2943, 0, 0.8949], ["Eu", "4i", 0.3889, 0, 0.2342], ["Se", "4i", 0.0805, 0, 0.3015], ["Br", "2d", 0, 0.5, 0.5], ["Br", "4i", 0.182, 0, 0.6336], ["O", "4i", 0.2086, 0, 0.2516], ["O", "8j", 0.0433, 0.2381, 0.2003], ["O", "8j", 0.1471, 0.2524, 0.9423]], "relaxed_in": "r²SCAN", "before_relaxation": {"source": "a guess, made by putting other elements into another crystal's structure, and relaxing or resizing it with learned potentials", "space_group": "C2/m", "cell": {"a": 12.556, "b": 5.478, "c": 10.4, "beta": 90.02}, "sites": [["Eu", "2a", 0, 0, 0], ["Eu", "4i", 0.2904, 0, 0.896], ["Eu", "4i", 0.397, 0, 0.2296], ["Se", "4i", 0.091, 0, 0.2981], ["Br", "2d", 0, 0.5, 0.5], ["Br", "4i", 0.1726, 0, 0.6424], ["O", "4i", 0.2182, 0, 0.2496], ["O", "8j", 0.0508, 0.2381, 0.1984], ["O", "8j", 0.1444, 0.2506, 0.9438]]}}, "values": {"formation_energy_eV_per_atom": -2.333, "energy_above_hull_meV_per_atom": 0, "cohesive_energy_eV_per_atom": 4.75, "band_gap_eV": 0.09, "gap_is_direct": true, "least_direct_gap_eV": 0.09, "density_g_per_cm3": 6.23, "volume_Å3_per_atom": 17.55, "magnetic_order": "ferromagnetic", "kind_of_order_is_decided_in_this_method": false, "net_moment_μB_per_formula_unit": 30.0, "dimensions_of_bonding": 3, "is_polar": false, "nearest_neighbours_Å": {"Se–O": 1.67, "Eu–O": 2.27, "Eu–Br": 3.07}, "neighbours": {"Eu1": "8 O (4 at 2.37 and 4 at 2.50 Å) [EuO₈ cube]", "Eu2": "8 O (4 at 2.29 to 2.35, 2 at 2.65 and 2 at 3.12 Å) and 1 Br at 3.07 Å", "Eu3": "5 O (1 at 2.27, 2 at 2.31 and 2 at 2.43 Å) and 3 Br (1 at 3.10 and 2 at 3.16 Å) [EuO₅Br₃ square antiprism]", "Se": "3 O (1 at 1.67 and 2 at 1.74 Å) [SeO₃ trigonal pyramid]", "Br1": "2 Eu at 3.10 Å (180° apart)", "Br2": "3 Eu (1 at 3.07 and 2 at 3.16 Å)", "O1": "1 Se at 1.67 Å and 3 Eu (1 at 2.27 and 2 at 3.12 Å)", "O2": "1 Se at 1.74 Å and 3 Eu (1 at 2.43, 1 at 2.50 and 1 at 2.65 Å)", "O3": "4 Eu at 2.29 to 2.37 Å"}, "shortest_distances_of_other_pairs_Å": {"Eu–Eu": 3.62}, "lowest_mixture_of_other_formulas": [{"formula": "Eu2(SeO3)3", "space_group": "P-1", "share_of_atoms": 0.467, "formation_energy_eV_per_atom": -1.774, "structure_is_by_analogy": true}, {"formula": "EuOBr", "space_group": "P4/nmm", "share_of_atoms": 0.45, "formation_energy_eV_per_atom": -2.691, "structure_is_from": "the Materials Project"}, {"formula": "Eu2O3", "space_group": "Ia-3", "share_of_atoms": 0.083, "formation_energy_eV_per_atom": -3.137}], "energy_above_that_mixture_meV_per_atom": -33}, "notes_on_the_results": {"notes": ["One compound that might be among its lowest competing phases, Eu₂O₂(SeO₃) (structure by analogy, space group Aem2, with 32 atoms in its primitive cell), went uncalculated, so the energy above the hull may be too low.", "Through its 8 O, Eu1 shares edges with 10 Eu and 2 Se. Through its 1 Br and 8 O, Eu2 shares faces with 2 Eu, edges with 7 Eu and 2 Se, and corners with 2 Eu. Through its 3 Br and 5 O, Eu3 shares faces with 2 Eu, edges with 4 Eu, and corners with 3 Eu and 3 Se. Through its 3 O, Se shares edges with 3 Eu, and corners with 3 Eu.", "The formation energy is relative to distorted bcc Eu (antiferromagnetic in r²SCAN), trigonal Se, solid Br₂ and O₂ molecules.", "Its Eu has a moment of about 6 μB, which marks it as trivalent, or nearly so. The real trivalent ion has no moment in its ground state, since its orbital moment, which is left out here, cancels its spin. r²SCAN also puts its one empty majority-spin 4f level at or just above the Fermi level, which closes any real gap or makes it far too narrow.", "The magnetic order is undecided, since the lowest states are too close to rank with confidence.", "The band gap is direct, at Γ. Both edges of the gap belong to the majority spin."]}, "run_times": {"relaxation_and_ground_state": ["The learned potential PET-OMat, first guess at the structure, which DFT may not use (20 atoms): 11 s on 4 vCPUs (AMD EPYC).", "r²SCAN single point (20 atoms, 30 k-points, spin-polarised): 23 s on 4 vCPUs (AMD EPYC).", "r²SCAN single point, 40 runs (spin-polarised): from 9 s (20 atoms, 72 k-points, light settings) to 66 s (80 atoms, 24 k-points, light settings) on 16 vCPUs, summing to 14 min.", "r²SCAN relaxation (20 atoms, 108 k-points, spin-polarised, 7 steps): 30 s on 16 vCPUs (AMD EPYC).", "r²SCAN single point with band energies, 3 runs (20 atoms, 324 k-points, spin-polarised): from 34 s (bands at 16 k-points) to 62 s (bands at 220 k-points) on 16 vCPUs (AMD EPYC), summing to 2.4 min.", "Together these used 4.4 vCPU-hours."]}}